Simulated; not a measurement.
{"formula": "Rb3InNp3S8", "space_group": "R-3m", "property": "relaxed structure and formation energy", "method": {"name": "r²SCAN+rVV10", "program": "dft", "known_error": "On compounds of Pa to Cm in our tests, with or without rVV10, it missed over 50 measured formation enthalpies by 0.07 to 0.08 eV per atom and 147 volumes by 2.2% on average."}, "notes": ["A learned potential took the relaxation's first steps, and DFT finished it. No distortion of lower symmetry was looked for, except any that an order of spins or orbitals brings, so the crystal may be unstable against one.", "The values with spin–orbit coupling rest on a further run, with no atom moved and the spins started along c. All the others leave it out. With Pa to Cm we haven't tested the coupling's effect on the formation energy against measurement, and it can differ much between functionals and between programs.", "The hull is built from a list of measured and predicted phases of these elements, in the same method. Most of those were relaxed by a learned potential and then loosely by DFT, which in a few left the potential's cell as it was.", "In our tests the cohesive energies of Th to Cm missed by up to 1 eV per atom.", "The states at the Fermi level are averaged over about 0.1 eV.", "A label such as S1 counts that element's sites, in the structure's order.", "The formation energy is relative to bcc Rb, fcc In, α-Np and orthorhombic S₈.", "Our list of phases has no other structure of this formula, so none was compared.", "A partly filled 5f shell has several states in r²SCAN, and a calculation can end in one that is up to 0.1 eV per atom above the lowest, with another gap and another ranking of the magnetic orders.", "The moments on neptunium are the spins alone, without the orbital moment, which opposes the spin and is usually as large or larger. The real moments on neptunium, and their order, may be quite different, or they may vanish.", "Neptunium has no stable isotope, so this crystal is radioactive.", "r²SCAN puts the filled 5f levels of neptunium too high and the empty ones too low, which can close a gap, and then makes its magnetic order unreliable.", "r²SCAN+rVV10 can give a metal moments that are too large, or that the real one lacks, and can choose the wrong order."], "caution": "Some of these results are doubtful; see the notes after them.", "structure": {"cell": {"a": 8.056, "c": 23.299}, "sites": [["Rb", "9d", 0.5, 0, 0.5], ["In", "3a", 0, 0, 0], ["Np", "9e", 0.5, 0, 0], ["S", "6c", 0, 0, 0.2682], ["S", "18h", 0.1623, 0.8377, 0.0633]], "relaxed_in": "r²SCAN+rVV10", "before_relaxation": {"source": "a calculated one from the Alexandria database", "space_group": "R-3m", "cell": {"a": 8.117, "c": 23.267}, "sites": [["Rb", "9d", 0.5, 0, 0.5], ["In", "3a", 0, 0, 0], ["Np", "9e", 0.5, 0, 0], ["S", "6c", 0, 0, 0.2706], ["S", "18h", 0.1661, 0.8339, 0.0615]]}}, "values": {"formation_energy_eV_per_atom": -1.674, "energy_above_hull_meV_per_atom": 50, "cohesive_energy_eV_per_atom": 4.64, "band_gap_eV": 0.0, "states_at_fermi_level_per_eV_per_atom": 0.21, "unenhanced_sommerfeld_coefficient_mJ_per_K2_per_mol_of_atoms": 0.49, "density_g_per_cm3": 5.09, "volume_Å3_per_atom": 29.1, "magnetic_order": "ferromagnetic", "kind_of_order_is_decided_in_this_method": false, "net_moment_μB_per_formula_unit": 11.0, "formation_energy_with_spin_orbit_eV_per_atom": -1.651, "band_gap_with_spin_orbit_eV": 0.0, "states_at_fermi_level_with_spin_orbit_per_eV_per_atom": 0.2, "dimensions_of_bonding": 3, "is_polar": false, "nearest_neighbours_Å": {"In–S": 2.7, "Np–S": 2.78, "Rb–S": 3.32}, "neighbours": {"Rb": "6 S (2 at 3.32 and 4 at 3.33 Å)", "In": "6 S at 2.70 Å [InS₆ octahedron, angles 87 to 93°]", "Np": "6 S at 2.78 Å [NpS₆ octahedron, angles 84 to 96°]", "S1": "3 Np at 2.78 Å and 3 Rb at 3.32 Å", "S2": "1 In at 2.70 Å, 2 Np at 2.78 Å and 2 Rb at 3.33 Å"}, "lowest_mixture_of_other_formulas": [{"formula": "RbInS2", "space_group": "C2/c", "share_of_atoms": 0.267, "formation_energy_eV_per_atom": -1.177, "structure_is_from": "the Materials Project"}, {"formula": "Np3S5", "space_group": "Pnma", "share_of_atoms": 0.267, "formation_energy_eV_per_atom": -2.07, "structure_is_from": "the Materials Project"}, {"formula": "RbNpS2", "space_group": "R-3m", "share_of_atoms": 0.267, "formation_energy_eV_per_atom": -1.922, "structure_is_from": "Alexandria"}, {"formula": "Rb2NpS3", "space_group": "C2/m", "share_of_atoms": 0.2, "formation_energy_eV_per_atom": -1.73, "structure_is_from": "Alexandria"}], "energy_above_that_mixture_meV_per_atom": 50}, "notes_on_the_results": {"notes": ["Through its 6 S, In shares edges with 6 Np. Through its 6 S, Np shares edges with 2 In and 4 Np. That count leaves out Rb.", "The magnetic order is undecided, since the lowest states are too close to rank with confidence."]}, "run_times": {"relaxation_and_ground_state": ["The learned potential PET-OMat, first guess at the structure, which DFT may not use (15 atoms): 12 s on 4 vCPUs (AMD EPYC).", "r²SCAN+rVV10 single point (15 atoms, 25 k-points, spin-polarised): 3.2 min on 4 vCPUs (Intel Xeon).", "r²SCAN+rVV10 single point, 10 runs (spin-polarised): from 43 s (15 atoms, 108 k-points, light settings) to 12 min (60 atoms, 64 k-points, light settings) on 16 vCPUs (Intel Xeon), summing to 36 min.", "r²SCAN+rVV10 relaxation (15 atoms, 108 k-points, spin-polarised, 6 steps): 5.1 min on 16 vCPUs (Intel Xeon).", "r²SCAN+rVV10 single point with band energies, 2 runs (15 atoms, 6×6×6 k-mesh, spin-polarised): 86 s (bands at 8 k-points) and 87 s (bands at 65 k-points) on 16 vCPUs (Intel Xeon).", "r²SCAN+rVV10 single point with density of states (15 atoms, 4×4×4 k-mesh, 8×8×8 k-mesh for the density of states, spin-polarised): 82 s on 16 vCPUs (Intel Xeon).", "r²SCAN+rVV10+SOC single point with density of states (15 atoms, 4×4×4 k-mesh, 8×8×8 k-mesh for the density of states): 9.1 min on 16 vCPUs (Intel Xeon).", "Together these used 15 vCPU-hours."]}}